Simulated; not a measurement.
{"formula": "Li3Ce2ZrS6", "space_group": "C2/m", "property": "magnetic ground state among collinear orders", "method": {"name": "r²SCAN", "program": "dft", "known_error": "On compounds of Ce, Yb and the actinides in our tests, it told rightly whether a magnet has a net moment or is an antiferromagnet in 29 of 41, and gave moments to 30 of 43 that have no magnetic order. Its competing phases and elements may have used any of our builds. Put on one zero, their energies agreed within 0.13 meV per atom in nine of ten, but about one magnetic run in fifty ended in another state."}, "notes": ["The moments are spins alone, and a site's is that within a sphere whose radius is about 0.4 of its atom's shortest bond.", "r²SCAN leaves the 4f electron of trivalent Ce at the Fermi level, which can make an insulator a metal. A partly filled 4f shell has several states in r²SCAN, and a calculation can end in one that is up to 0.1 eV per atom above the lowest.", "r²SCAN can give a metal moments that are too large, or that the real one lacks, and can choose the wrong order.", "The moment on Ce is the spin alone, without the orbital moment, which opposes the spin and is usually larger."], "caution": "Some of these results are doubtful; see the notes after them.", "values": {"magnetic_order": "antiferromagnetic", "kind_of_order_is_decided_in_this_method": true, "net_moment_μB_per_formula_unit": 0.0, "site_moments_μB": {"Ce": [0.99, -0.99]}, "list_of_orders": [{"order": "spins opposed in none of the Zr–Zr pairs at 6.55 Å, none at 6.80 Å, all at 6.89 Å, all of the Ce–Ce pairs at 3.91 Å and none at 4.07 Å (0.2 μB on Zr)", "energy_meV_per_magnetic_atom": -43}, {"order": "spins opposed in all of the Zr–Zr pairs at 6.55 Å, all at 6.80 Å, half at 6.89 Å, half of the Ce–Ce pairs at 3.91 Å and all at 4.07 Å (0.2 μB on Zr)", "energy_meV_per_magnetic_atom": -42}, {"order": "spins opposed in none of the Zr–Zr pairs at 6.55 Å, all at 6.80 Å, half at 6.89 Å, half of the Ce–Ce pairs at 3.91 Å and all at 4.07 Å (0.2 μB on Zr)", "energy_meV_per_magnetic_atom": -40}, {"order": "the ground state's order (spins opposed in all of the Ce–Ce pairs at 3.91 Å and all at 4.07 Å)", "energy_meV_per_magnetic_atom": -35}, {"order": "parallel spins (0.2 μB on Zr)", "energy_meV_per_magnetic_atom": 0}]}, "structure": {"cell": {"a": 6.817, "b": 11.915, "c": 6.558, "beta": 109.4}, "sites": [["Li", "2a", 0, 0, 0], ["Li", "4g", 0, 0.3548, 0], ["Ce", "4h", 0, 0.1691, 0.5], ["Zr", "2d", 0, 0.5, 0.5], ["S", "4i", 0.2676, 0, 0.7484], ["S", "8j", 0.2364, 0.347, 0.7555]], "relaxed_in": "r²SCAN", "starting_structure": "a calculated one from the Alexandria database"}, "ground_state": {"method": "r²SCAN", "program": "dft", "energy_above_hull_meV_per_atom": 68}, "notes_on_the_results": {"notes": ["By their coarse meshes of k-points, the list's energies can be several meV off.", "Spins are opposed in all of the Ce–Ce pairs at 3.92 Å and in all at 4.03 Å. The spins form alternating (010) layers, 1.9 to 4.0 Å apart.", "This is the lowest state found from 14 collinear starts. The list's distances and energies, per Ce, are from rougher runs with fewer k-points, on the structure relaxed from parallel spins. With the two compared states relaxed and with the full k-points, this state lies 35 meV per Ce below parallel spins. The order that is lowest in the list has no final run to set against this one, so the pattern of the opposed spins is in doubt. The list leaves out further states, from −0.6 up."]}}